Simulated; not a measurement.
{"formula": "C3H3KO3", "space_group": "P2_1/c", "property": "effective masses", "method": {"name": "r²SCAN+rVV10 without spin–orbit coupling or phonons, as the bare bands' conductivity masses, averaged over each edge's carriers at 300 K", "program": "The DFT code and BoltzTraP2 26.3.1"}, "notes": ["The layers lie in the ab plane.", "A carrier's mass is the harmonic mean over directions.", "The distance to the next band is the least at one k-point, among the states within 0.1 eV of the edge.", "Values are capped at 50 mₑ. A heavier mass is only rough, and the interpolation's noise can make it far too light.", "Coordinates of k are in the reciprocal axes of the conventional cell.", "The remaining notes are on the crystal's structure and ground state.", "The gap in r²SCAN+rVV10 is typically 20 to 30% too narrow, by our tests."], "caution": "Some of these results are doubtful; see the notes after them.", "structure": {"cell": {"a": 3.891, "b": 5.828, "c": 21.342, "beta": 95.84}, "sites": [["K", "4e", 0.1712, 0.1291, 0.1934], ["H", "4e", 0.2241, 0.709, 0.0012], ["H", "4e", 0.3224, 0.5789, 0.5617], ["H", "4e", 0.342, 0.2292, 0.9678], ["C", "4e", 0.3772, 0.5738, 0.093], ["C", "4e", 0.391, 0.7463, 0.5435], ["C", "4e", 0.4012, 0.114, 0.343], ["O", "4e", 0.2009, 0.0984, 0.5855], ["O", "4e", 0.3165, 0.1825, 0.8302], ["O", "4e", 0.3326, 0.5594, 0.8095]], "relaxed_in": "r²SCAN+rVV10", "starting_structure": "a measured one from the Crystallography Open Database"}, "values": {"electron_mass_mₑ": 4.1, "electron_masses_by_direction_mₑ": {"along b": 2.4, "along a": 3.2, "normal to the ab plane": "over 50"}, "electron_mass_within_layers_mₑ": 2.8, "electron_density_of_states_mass_mₑ": 4.9, "effective_density_of_conduction_states_at_300_K_per_cm3": 2.7e+20, "conduction_bottom_at": "zone-boundary point k = (0, 0.5, 0)", "distance_to_the_next_conduction_band_eV": 0.0, "hole_mass_mₑ": 15, "hole_masses_by_direction_mₑ": {"along b": 9.9, "at 29° from the normal to the bc plane": 14, "at 19° from [10−1]": 36}, "hole_mass_within_layers_mₑ": 13, "hole_density_of_states_mass_mₑ": 14, "effective_density_of_valence_states_at_300_K_per_cm3": 1.3e+21, "valence_top_at": "near k = (0.5, 0.41, 0)", "distance_to_the_next_valence_band_eV": 0.0}, "ground_state": {"method": "r²SCAN+rVV10", "program": "dft", "energy_above_hull_meV_per_atom": 174, "magnetic_order": "none"}, "notes_on_the_results": {"notes": ["Electrons, whose edge lies at the zone-boundary point k = (0, 0.5, 0): 2.44 mₑ along b, 3.21 along a and 280 normal to the ab plane, with a harmonic mean of 4.14. Within the layers the mass runs from 2.44 mₑ along b to 3.21 along a, with a harmonic mean of 2.77. Their density-of-states mass, with all bands and valleys, is 4.90 mₑ. Two bands meet at the edge.", "A check of the slopes at some points suggests that the interpolation makes the holes about 9% too heavy.", "The remaining notes are on the crystal's structure and ground state.", "Its volume ends 6% smaller than in the measured structure from which it began. The calculation leaves out thermal and zero-point expansion."], "on_the_method": {"known_error": "We have no test on bands as narrow as its electrons' and holes', whose masses depend strongly on the functional, and whose real carriers often hop as small polarons."}}, "run_times": {"this_property": ["r²SCAN+rVV10 single point with band energies, 6 runs (40 atoms, 20 k-points): from 7 s (bands at 9 k-points) to 45 s (bands at 320 k-points) on 16 vCPUs (AMD EPYC), summing to 2.1 min.", "BoltzTraP2, band interpolation and Boltzmann transport (40 atoms, 8 bands, 227 irreducible k-points): 3 s on 4 vCPUs (Intel Xeon).", "Together these used 34 vCPU-minutes."]}}